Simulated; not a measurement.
{"formula": "RbLaGe(CN2)4", "space_group": "I-4", "property": "band gap", "method": {"name": "HSE06, without phonons or spin–orbit coupling, but for the values that name the coupling", "program": "dft", "known_error": "In our tests on crystals other than halides to which it gave 4 to 6 eV, HSE06 missed 14 measured band gaps by 0.4 eV on average, nearly always too narrow, and 28 edges of absorption by as much, either way."}, "notes": ["Coordinates of k are in the reciprocal axes of the conventional cell."], "values": {"band_gap_eV": 5.04, "gap_type": "indirect", "valence_top_at": "zone-boundary point k = (1, 0, 0)", "conduction_bottom_at": "Γ", "least_direct_gap_eV": 5.31, "least_direct_gap_at": "Γ", "band_gap_with_spin_orbit_eV": 5.05}, "structure": {"cell": {"a": 8.522, "c": 6.993}, "sites": [["Rb", "2a", 0, 0, 0], ["La", "2c", 0, 0.5, 0.25], ["Ge", "2d", 0, 0.5, 0.75], ["C", "8g", 0.1936, 0.2743, 0.6251], ["N", "8g", 0.0947, 0.6326, 0.9198], ["N", "8g", 0.1531, 0.7452, 0.3386]], "relaxed_in": "r²SCAN", "starting_structure": "a calculated one from the Open Quantum Materials Database"}, "ground_state": {"method": "r²SCAN", "program": "dft", "energy_above_hull_meV_per_atom": 32, "band_gap_eV": 4.08, "magnetic_order": "none"}, "notes_on_the_results": {"notes": ["The gap with spin–orbit coupling is HSE06's, plus the 0.01 eV that the coupling adds to the gap in r²SCAN on this structure."]}, "run_times": {"this_property": ["HSE06 single point with band energies (15 atoms, 3×3×3 k-mesh, bands at 5 k-points): 11 s on 16 vCPUs (AMD EPYC).", "r²SCAN+SOC single point with band energies (15 atoms, 32 k-points, with a search for the band edges over many further k-points): 19 s on 16 vCPUs (AMD EPYC).", "Together these used 8.0 vCPU-minutes.", "Of these, the runs added for a study of the band edges with spin–orbit coupling (methods run: r²SCAN+SOC) used 5.1 vCPU-minutes.", "A calculation may also rest on runs that weren't added for it."]}}